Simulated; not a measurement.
{"formula": "Cs4HF3", "space_group": "Pm-3m", "property": "lattice thermal conductivity", "of": {"temperature_K": 300}, "method": {"name": "the phonons' Boltzmann equation with three-phonon, four-phonon and isotope scattering, and wave-like tunnelling between branches, on forces from r²SCAN+rVV10", "program": "The DFT code, phono3py 4.13 and FourPhonon 1.3, with our own scripts for the force constants", "known_error": "In our tests near 300 K, some in PBEsol, crystals that were too anharmonic for this method or had imaginary modes came out at 0.3 to 4 times the measured value."}, "notes": ["The crystal is taken as perfectly ordered, and any mixing of its elements on one kind of site, as in a solid solution, would usually lower the conductivity, and greatly if their masses differ widely.", "An element's sites are numbered in the order in which the structure lists them.", "Wavevectors q are in the reciprocal axes of the conventional cell.", "The remaining notes are on the crystal's structure and ground state.", "The gap in r²SCAN+rVV10 is typically 20 to 30% too narrow, by our tests."], "caution": "Some of these results are doubtful; see the notes after them.", "structure": {"cell": {"a": 5.998}, "sites": [["Cs", "1a", 0, 0, 0], ["Cs", "3c", 0, 0.5, 0.5], ["H", "1b", 0.5, 0.5, 0.5], ["F", "3d", 0.5, 0, 0]], "relaxed_in": "r²SCAN+rVV10", "starting_structure": "a calculated one from the Alexandria database"}, "values": {"conductivity_W_per_m_K": null}, "ground_state": {"method": "r²SCAN+rVV10", "program": "dft", "energy_above_hull_meV_per_atom": 7, "magnetic_order": "none"}, "notes_on_the_results": {"notes": ["The conductivity isn't settled, since in displacements as large as thermal motion's at 300 K the cubic forces are 34.0% of the harmonic ones, and we trust force constants of the lattice at rest only up to 30%. The fitted force constants give no imaginary phonon.", "Its phonons' widths are on average 15.6% of their frequencies, counting none as over 100%, where we trust this perturbation theory only up to 8%. The solution itself came to 1.40 W/(m K), as a mean over directions. That and the figures below may be far off, and count as no values. In our tests, crystals that were too anharmonic mostly came out at 0.4 to 0.9 times their measured conductivities, but CuI at 4 times. The force constants were fitted to the forces in 62 randomly displaced supercells, with Born charges found by perturbation theory with r²SCAN.", "The heat capacity is 1.40 MJ/(m³ K). In displacements as large as classical thermal motion's, the cubic forces are 34% of the harmonic ones. The strongest bonds set that figure, which says little of a loosely held atom. Over all the modes, most of which carry little heat, the phonons' widths are on average 15.6% of their frequencies. Four-phonon collisions make 28% of the scattering of those that carry the heat.", "Half of the heat is carried by phonons below 33 cm⁻¹, and nine tenths below 60, in a spectrum that reaches 722 and whose widest gap runs from 224 to 557. Half is carried by free paths of over 12 nm, in modes that hold 3.0% of the heat capacity. Half is carried by phonons that are faster than 1.2 km/s, and half by those that live longer than 7.4 ps. These medians follow whichever modes still carry the heat, so more scattering can raise them.", "By frequency, in steps of 10 cm⁻¹ from zero, the shares of the heat are 11, 14, 20, 19, 16, 9, 4 and 2%, with 4% above 80. By branch, counted from the lowest at each wavevector, the first 6 carry 31, 17, 13, 6, 4 and 4%, and the other 18 together 24%.", "These are the 8 modes with the largest shares of the heat on this mesh of 1,331 wavevectors, each with its number of equivalent wavevectors, its frequency, speed and lifetime, and their joint share: branch 1 at q = (1/11, 1/11, 0), ×12, 9 cm⁻¹, 1.2 km/s, 130 ps, 4.1%; branch 2 at q = (1/11, 0, 0), ×6, 6 cm⁻¹, 1.1 km/s, 210 ps, 3.6%; branch 1 at q = (1/11, 0, 0), ×6, 6 cm⁻¹, 1.1 km/s, 210 ps, 3.6%; branch 3 at q = (1/11, 1/11, 0), ×12, 20 cm⁻¹, 2.8 km/s, 20 ps, 3.5%; branch 1 at q = (2/11, 1/11, 0), ×24, 13 cm⁻¹, 1.1 km/s, 80 ps, 3.3%; branch 3 at q = (1/11, 1/11, 1/11), ×8, 23 cm⁻¹, 2.6 km/s, 26 ps, 2.3%; branch 3 at q = (1/11, 0, 0), ×6, 17 cm⁻¹, 3.3 km/s, 15 ps, 2.1%; branch 2 at q = (2/11, 1/11, 0), ×24, 19 cm⁻¹, 2.2 km/s, 9.0 ps, 1.6%. The modes nearest Γ also stand for the longer waves that the mesh misses, so their shares, and those of the lowest frequencies, depend on the mesh. The four-phonon rates are sampled at random, so the lifetime and share of a mode that is scattered mostly that way can be far off.", "It would be 55% higher without four-phonon scattering, the same with one isotope of each element, and 1% lower by relaxation times, which treat every collision as resisting the flow. Tunnelling between modes gives 13% of it, or 0.18 W/(m K), which is left out of the shares of the heat above. Our own correction for the longest sound waves, which phono3py's mesh samples poorly, gives 7% of the conductivity. In grains of 100 nm, whose walls scatter every phonon, it is 1.14 W/(m K), or 81% as much. That includes 0.18 W/(m K) of tunnelling, which was calculated again with the walls' scattering added to the modes' widths. Of the heat in those grains, tunnelling aside, half is carried below 37 cm⁻¹ and nine tenths below 67, and the lowest three branches carry 54%. Tunnelling isn't calculated again for the mean values without four-phonon scattering and with one isotope of each element, but is held at 0.18 W/(m K).", "By the fitted force constants, the lowest optical mode at Γ is 32 cm⁻¹, with 94% of its kinetic energy on Cs (60% on Cs2 and 34% on Cs1); and the lowest mode of the waves that double the cell, at X, is 26 cm⁻¹, moving the atoms mostly across the wavevector, with 88% of its kinetic energy on Cs (50% on Cs2 and 39% on Cs1) and 12% on F. Under 40 cm⁻¹ the fit can be off by tens of cm⁻¹, and can hide a weak instability. A mode can be low because its atoms are heavy, so these shares needn't show which atom is held most loosely.", "At 300 K its phonons are strongly damped. Heat then also shifts their frequencies, which is left out, and can change the value by a third or more. Hydrogen's zero-point motion is large, and its effect on the force constants is left out. In our test, r²SCAN gave LiH 1.5 times its measured conductivity, and NaH 3 times a pressed pellet's.", "A separate calculation of its harmonic spectrum, by frozen waves, found no imaginary mode at its own wavevectors."]}, "run_times": {"this_property": ["Drawing of randomly displaced supercells: 1 s on 4 vCPUs (AMD EPYC).", "r²SCAN+rVV10 single point, 36 runs: from 3 s (40 atoms, 4 k-points) to 11 s (32 atoms, 2×2×2 k-mesh) on 16 vCPUs, summing to 2.8 min.", "r²SCAN+rVV10 single point, 30 runs: from 5 s (24 atoms, 4 k-points) to 9 s (32 atoms, 4 k-points) on 4 vCPUs (AMD EPYC), summing to 3.5 min.", "r²SCAN DFPT permittivity and Born charges with their ground state (8 atoms, 54 k-points, further k-points of its own for the field's response): 8 s on 4 vCPUs (AMD EPYC).", "phono3py and FourPhonon, phonon Boltzmann transport with three-phonon scattering and randomly sampled four-phonon processes, after a fit of force constants to given forces (8 atoms, 1,331 three-phonon q-points): 79 s on 16 vCPUs (AMD EPYC).", "Together these used 81 vCPU-minutes."]}}